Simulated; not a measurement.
{"formula": "TlHgSnBr5", "space_group": "C2/c", "property": "electric field gradients and quadrupole couplings", "method": {"name": "r²SCAN+rVV10", "program": "dft", "known_error": "These runs use's own PAW data, which differ from the ground state's."}, "notes": ["The gradients are for atoms at rest. Vzz is the tensor's principal value of largest size. A coupling is the size of eQVzz/h, for the isotope's tabulated quadrupole moment Q (Stone, IAEA, INDC(NDS)-0833, 2021). A site's number counts its element's sites in the structure's order.", "Spin–orbit coupling is left out, which can move the gradients at and beside Tl, Hg and Sn. In our tests it moved some heavy elements' by next to nothing, and Bi's in Bi₂Se₃ by over half.", "We haven't compared a gradient at Tl and Hg with measurement, so the known error doesn't cover it.", "The remaining notes are on the crystal's structure and ground state.", "Without spin–orbit coupling, the gap in r²SCAN+rVV10 of a halide of Tl or Pb is typically about 10% too narrow."], "caution": "Some of these results are doubtful; see the notes after them.", "structure": {"cell": {"a": 9.4, "b": 12.574, "c": 10.301, "beta": 112.26}, "sites": [["Tl", "4e", 0, 0.3551, 0.25], ["Hg", "4e", 0, 0.6751, 0.25], ["Sn", "4a", 0, 0, 0], ["Br", "4e", 0, 0.1009, 0.25], ["Br", "8f", 0.1356, 0.212, 0.6144], ["Br", "8f", 0.1811, 0.4347, 0.9708]], "relaxed_in": "r²SCAN+rVV10", "starting_structure": "a calculated one from the Alexandria database"}, "values": {"sites": {"Tl": {"Vzz_1e21_V_per_m2": 13.2, "asymmetry": 0.04}, "Hg": {"Vzz_1e21_V_per_m2": -10.0, "asymmetry": 0.09, "Vzz_axis": "at 49° to its shortest bond (to Br)", "isotope": "201Hg", "quadrupole_coupling_size_MHz": 93.7, "highest_NQR_line_MHz": 46.9}, "Sn": {"Vzz_1e21_V_per_m2": -7.28, "asymmetry": 0.07}, "Br1": {"Vzz_1e21_V_per_m2": -16.1, "asymmetry": 0.8, "isotope": "79Br", "quadrupole_coupling_size_MHz": 120, "highest_NQR_line_MHz": 66.4}, "Br2": {"Vzz_1e21_V_per_m2": 25.5, "asymmetry": 0.44, "isotope": "79Br", "quadrupole_coupling_size_MHz": 191, "highest_NQR_line_MHz": 98.3}, "Br3": {"Vzz_1e21_V_per_m2": 26.5, "asymmetry": 0.44, "isotope": "79Br", "quadrupole_coupling_size_MHz": 198, "highest_NQR_line_MHz": 102}}}, "ground_state": {"method": "r²SCAN+rVV10", "program": "dft", "energy_above_hull_meV_per_atom": 85, "magnetic_order": "none"}, "notes_on_the_results": {"notes": ["Where the asymmetry is near 1, Vzz's sign and axis say little."]}, "run_times": {"this_property": ["r²SCAN+rVV10 single point with electric field gradients (16 atoms, 84 k-points): 22 s on 4 vCPUs (Intel Xeon)."]}}